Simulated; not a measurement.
{"formula": "In2Ti2O7", "space_group": "C2/m", "property": "point defect", "of": {"defect": "Nb on Ti's site"}, "method": {"name": "r²SCAN supercell at one k-point, searched from several starting structures in PBEsol, relaxed in VASP, given its energies by single points in our DFT code, corrected for its size, and set against HSE06's band edges", "program": "VASP 6.6.1 for the supercells' structures, with our DFT code for their energies, our DFT code for the band edges and the permittivity, and pydefect 0.10.1 for the correction", "known_error": "Twenty donors' levels were 0.15 eV from measured ones on average, but the seven deeper than 0.1 eV were 0.4 off and the worst 1.4; formation energies were 0.5 eV off for Schottky and Frenkel pairs, nearly all in halides, and a like calculation of neutral oxygen vacancies was 0.8 eV off. All those tests but the oxygen vacancies' had VASP's energies for the supercells, and not our DFT code's. The cells weren't relaxed again in our DFT code, which would usually change the energies only slightly. A capture's relaxation and emission peak are more sensitive to that."}, "notes": ["Charges from +1 to −1 were calculated, in a supercell of 66 atoms whose images lie 10.4 Å apart. There, at one mean-value k-point, away from Γ, VASP relaxed eleven defect structures with PBEsol, and then, with r²SCAN, the best at each charge that the defect held. A relaxation stops, often at its first step in the second functional, once it is predicted to gain under 4 meV more in the first or 8 meV in the second, and that gain is counted. One that runs out of steps may have up to 50 meV left. The size correction (after Kumagai and Oba) uses a static permittivity of 10.6 to 18.1 by axis.", "Only the nearest neighbours are listed, so longer bonds may be left out. In such a compound of Ti, HSE06's gap may be too wide as well as too narrow, and the levels' depths err with it. The edges' error also passes into the formation energies of charged states, and of those with a shallow or localised carrier.", "The remaining notes are on the crystal's structure and ground state.", "In a wide-gap oxide of Ti, V, Nb, Ta, Mo or W, the gap in r²SCAN is typically 0 to 15% below the measured edge of absorption, by our tests."], "caution": "Some of these results are doubtful; see the notes after them.", "values": {"host_band_gap_eV": 4.86, "stable_charges": [1, 0], "further_charges_may_be_stable": true, "transition_levels": [{"charges": "+1/0", "above_valence_band_eV": 4.13, "below_conduction_band_eV": 0.73, "kind": "electron localised at the defect"}], "formation_energy_with_fermi_level_at_valence_band_top_eV": {"+1": -3.15, "0": 0.98}, "formation_energy_with_fermi_level_in_mid_gap_eV": -0.72, "growth_for_these_energies": {"favours_the_defect": "most", "chemical_potentials_from_elements_at_0_K_eV": {"Nb": -2.77, "Ti": -3.85}, "in_equilibrium_with": ["the phases into which the crystal would decompose, in its place", "solid In₂O₃ from the Materials Project", "solid TiO₂ from the Materials Project", "solid InO from Alexandria", "solid InNbO₄ from the Materials Project"]}, "unpaired_electrons": {"+1": 0, "0": 1}, "capture_of_a_carrier": {"charge_before": 0, "captures": "hole", "zero_phonon_line_eV": 4.13, "relaxation_energy_eV": 0.69, "mean_phonon_energy_meV": 90, "huang_rhys_factor": 7.6, "classical_barrier_to_nonradiative_capture_eV": 4.31, "emission_peak_if_radiative_eV": 3.44, "emission_width_at_300_K_eV": 0.61}}, "structure": {"cell": {"a": 6.493, "b": 9.064, "c": 5.208, "beta": 100.72}, "sites": [["In", "4g", 0, 0.3117, 0], ["Ti", "4i", 0.2501, 0, 0.3994], ["O", "2c", 0, 0, 0.5], ["O", "4i", 0.429, 0, 0.7271], ["O", "8j", 0.2322, 0.1699, 0.2062]], "relaxed_in": "r²SCAN", "starting_structure": "a calculated one, made by putting other elements into a structure from the Materials Project or the Crystallography Open Database and relaxing it with the learned potential PET-OMat"}, "ground_state": {"method": "r²SCAN", "program": "our DFT code", "energy_above_hull_meV_per_atom": 33, "magnetic_order": "none"}, "notes_on_the_results": {"notes": ["Aligned by the mean electrostatic potential, HSE06's valence-band top lies 0.67 eV below r²SCAN's, and its conduction-band bottom 0.39 eV above r²SCAN's, whose gap is 3.80 eV with the supercell's settings. Unless it is said below, a deep level stays put while those edges move, so its depth changes by that edge's shift.", "The formation energies and levels are from single points in our DFT code with r²SCAN, at the same k-point, on the structures that VASP relaxed: the perfect cell's and the defect's at charges of +1 and 0, and also as the trapped electron distorts it. The elements' energies are our DFT code's too, as the chemical potentials are. The structures, the spins, the orbitals that decide which states count and the relaxation that follows a capture are VASP's. So are r²SCAN's own gap and band edges above, and the energy by which the perfect crystal traps a carrier, which therefore compares only roughly with the energies here. Any other structure's energy is VASP's, plus the two codes' difference at the nearest of those charges.", "At the level (+1/0) the electron is localised on a single Nb (one with 5 O neighbours). Its energy is taken from the orbital that it fills, in the distorted cell with that orbital empty, since r²SCAN would spread it out, and moves with the conduction-band bottom from r²SCAN to HSE06. It isn't known whether the defect can turn negative, since no starting structure put a second electron into the first one's distortion.", "At a charge of +1, it has 4 O at 1.84 to 1.91 Å, where Ti had 4 O at 1.80 to 1.88 Å. At a charge of 0 the defect has the localised electron. 60% of its orbital is on one Nb, with 18% on one Ti nearby. The Nb's 5 bonds to O, of 1.84 to 2.28 Å, lengthen by between 0.01 and 0.05 Å.", "These energies put the crystal 33 meV per atom above its competing phases of other formulas, so it is taken as level with them, which narrows the chemical potentials' range or fixes them.", "At a charge of 0 the defect can capture a hole from the valence-band top, which frees 4.13 eV. The atoms then move, by 1.1 amu^½ Å in mass-weighted distance, and give 0.69 eV to phonons, so the emission peaks at 3.44 eV. Of that relaxation, 0.31 eV is the correction for the cell's size, mostly for the ions' polarisation beyond it. The motion and its forces are only those within the cell. By the forces that set off that motion, the phonons' mean energy is 90 meV, and so the Huang–Rhys factor is 7.6. That makes the band 0.59 eV wide at half its height in the cold, and 0.61 eV at 300 K. The two states' parabolas cross 4.3 eV up, which is the classical barrier to capture without light. Any error in HSE06's gap passes into these energies. Stiff modes rule the phonons' mean energy, so the Huang–Rhys factor is a lower bound. This isn't the light of a transition within Nb's own d or f shells, which wasn't calculated. The hole is taken from its band's edge, though by this method it first traps itself in this crystal, by 0.47 eV, which would lower the zero-phonon line by as much. In our tests in GaN, this method's emission peaks were 0.15 to 0.9 eV too low.", "Where Nb has a partly filled d or f shell, its levels are less sure, since r²SCAN misplaces such a shell. At a charge of −1 the extra electrons spread widely from each of the search's usual starting structures that settled in PBEsol, whose conduction band lies too low. So four distorted starting structures were relaxed again at a k-point where that band lies 0.09 eV higher. None gave a settled structure with those electrons localised in the gap. A DX centre isn't ruled out.", "By this method an electron also traps itself in the perfect crystal, by 0.29 eV, so no more than the rest of its depth binds it to the defect.", "O₂ is taken as no richer than at 1000 K and 1 bar, and all else is at 0 K. With the Fermi level less than 3.15 eV above the valence-band top its energy is below zero, so it would form until it had pushed the Fermi level back."]}, "run_times": {"this_property": ["Our DFT code, r²SCAN single point (11 atoms, 64 k-points): 7 s on 4 vCPUs (AMD EPYC).", "Our DFT code, HSE06 single point with band energies (11 atoms, 36 k-points, bands at 5 k-points): 35 s on 16 vCPUs (AMD EPYC).", "Our DFT code, r²SCAN single point with band energies (11 atoms, 144 k-points, bands at 4 k-points): 9 s on 4 vCPUs (AMD EPYC).", "Our DFT code, r²SCAN DFPT Γ-point phonons, permittivity and Born charges with their ground state (11 atoms, 64 k-points, further k-points of its own for the field's response): 20 s on 16 vCPUs (AMD EPYC).", "pydefect, finite-size charge corrections, 18 runs: 2 to 3 s each on 4 vCPUs (AMD EPYC), summing to 40 s.", "Our DFT code, r²SCAN single point, 4 runs (66 atoms, 1 k-point): from 30 s to 67 s (both of those: charged cell) on 4 vCPUs (Intel Xeon), summing to 3.6 min.", "Our DFT code, r²SCAN single point with band energies (11 atoms, 144 k-points, bands at 16 k-points): 15 s on 4 vCPUs (Intel Xeon).", "Its runs, timed or not, include those on the perfect crystal, and any on an element, but not those behind its hull of competing phases."]}}